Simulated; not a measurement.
{"formula": "Hf3ZrO8", "space_group": "P-1", "property": "large polarons", "method": {"name": "r²SCAN, by Fröhlich's model and Feynman's solution of it, from the band masses, the Born charges and the vibrations at Γ", "program": "dft", "known_error": "In our tests on six simple semiconductors and halides, the electrons' coupling lay within 20% of the value that follows from measurements in five (listed by Devreese, arXiv:cond-mat/0004497) and was half of it in CuCl (whose measured phonon we took from memory), and holes, edges of d or f bands and compounds of Pb, Bi or Po weren't tested."}, "notes": ["Spin–orbit coupling is left out. Where the edge is made of the p, d or f levels of Hf, it can change a mass severalfold, and the other values change with the mass.", "Masses are in electron masses, at the polar phonons' energy from each band edge, and α is the Fröhlich coupling. The model leaves out short-range forces, which can trap a carrier whatever its α.", "Here k is in the reciprocal vectors of the cell that is given.", "The remaining notes are on the crystal's structure and ground state.", "The gap in r²SCAN is typically 20 to 30% too narrow, by our tests."], "caution": "Some of these results are doubtful; see the notes after them.", "structure": {"cell": {"a": 5.124, "b": 5.304, "c": 10.385, "alpha": 89.94, "beta": 89.92, "gamma": 80.54}, "sites": [["Hf", "2i", 0.2232, 0.2082, 0.4791], ["Hf", "2i", 0.2236, 0.2084, 0.9794], ["Hf", "2i", 0.2244, 0.7089, 0.7712], ["Zr", "2i", 0.224, 0.7088, 0.2711], ["O", "2i", 0.0497, 0.9791, 0.1281], ["O", "2i", 0.0504, 0.4769, 0.1206], ["O", "2i", 0.0526, 0.9777, 0.6284], ["O", "2i", 0.0536, 0.4797, 0.6207], ["O", "2i", 0.4289, 0.3458, 0.8335], ["O", "2i", 0.4303, 0.342, 0.3333], ["O", "2i", 0.4306, 0.844, 0.4175], ["O", "2i", 0.4314, 0.8451, 0.9164]], "relaxed_in": "r²SCAN", "starting_structure": "an ordered model of a disordered alloy, made by putting other elements into a structure from the Materials Project or the Crystallography Open Database and relaxing it with the learned potential PET-OMat"}, "values": {"electron_frohlich_coupling": 2.93, "electron_polaron_binding_meV": 246, "electron_polaron_mass_m_e": 3.7, "hole_frohlich_coupling": 3.59, "hole_polaron_binding_meV": 304, "hole_polaron_mass_m_e": 6.4, "mean_longitudinal_polar_phonon_meV": 81}, "ground_state": {"method": "r²SCAN", "program": "dft", "energy_above_hull_meV_per_atom": 0, "magnetic_order": "none"}, "notes_on_the_results": {"notes": ["ε∞ is 4.62 and ε₀ is 18.2, and 1/ε∞ − 1/ε₀, as a mean over directions, is 0.161. The longitudinal polar modes that screen most lie between 59 and 97 meV.", "Electrons, at the zone-boundary point k = (0.5, 0, 0): the conductivity mass is 1.6, and α uses ⟨√m⟩² = 1.9. Summed over the polar modes, α is 2.93, and with a mean phonon of 80 meV the length √(ħ/2mω) is 5.0 Å. The polaron is bound by 246 meV, and its mass is 3.7. With the band's anisotropy, the coupling is taken to add to the polaron's mass as α = 3.61 would in a round band. By direction and band, the masses run from about 1.1 to 6.7 or more, so one mass stands for them only roughly. So heavy a carrier, with so short a length, may really be a small polaron, which this model doesn't describe.", "Holes, at Γ: the conductivity mass is 2.4, and α uses ⟨√m⟩² = 2.9. Summed over the polar modes, α is 3.59, and with a mean phonon of 81 meV the length √(ħ/2mω) is 4.1 Å. The polaron is bound by 304 meV, and its mass is 6.4. With the band's anisotropy, the coupling is taken to add to the polaron's mass as α = 4.13 would in a round band. By direction and band, the masses run from about 1.7 to 8.8 or more, so one mass stands for them only roughly. So heavy a carrier, with so short a length, may really be a small polaron, which this model doesn't describe."]}, "run_times": {"this_property": ["r²SCAN DFPT Γ-point phonons, permittivity and Born charges with their ground state (24 atoms, 40 k-points, further k-points of its own for the field's response): 94 s on 16 vCPUs (AMD EPYC).", "r²SCAN single point with band energies, 2 runs (24 atoms, 40 k-points, bands at 189 k-points): 15 to 18 s each on 16 vCPUs (AMD EPYC).", "Together these used 34 vCPU-minutes."]}}